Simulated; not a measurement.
{"formula": "Ca2IrPtAl4", "space_group": "Amm2", "property": "Bader charges", "method": {"name": "r²SCAN, with Bader's analysis of the density", "program": "our DFT code", "known_error": "In our tests on over 100 crystals, our DFT code's and VASP's mean charges of an element differed by 0.01 e in the median, and by about 0.3 e at most, in perchlorates, where our DFT code's match a calculation with all the electrons."}, "notes": ["A Bader charge is not an oxidation state: in a salt it's usually smaller, and in an alloy it also counts how the atoms share the space.", "Our own script averages the atoms' charges, and gives any maximum of the density on a bond between two like atoms of a non-metal or metalloid to those atoms.", "Electrons between the atoms, as in an electride, count as an atom's unless the density has a maximum there.", "The values leave out spin–orbit coupling."], "structure": {"cell": {"a": 7.239, "b": 4.18, "c": 10.608}, "sites": [["Ca", "2a", 0, 0, 0], ["Ca", "2b", 0.5, 0, 0.1126], ["Ir", "2a", 0, 0, 0.2727], ["Pt", "2b", 0.5, 0, 0.8385], ["Al", "4c", 0.1884, 0, 0.7256], ["Al", "4c", 0.3055, 0, 0.3855]], "relaxed_in": "r²SCAN", "starting_structure": "a calculated one from the Open Quantum Materials Database"}, "values": {"mean_charges_e": {"Ca": 1.39, "Ir": -4.28, "Pt": -3.82, "Al": 1.33}, "mean_basin_volumes_Å3": {"Ca": 14.2, "Ir": 40.5, "Pt": 38.7, "Al": 13.2}}, "ground_state": {"method": "r²SCAN", "program": "our DFT code", "energy_above_hull_meV_per_atom": 19, "magnetic_order": "none"}, "run_times": {"this_property": ["Our DFT code, r²SCAN single point with Bader charges (8 atoms, 540 k-points): 32 s on 4 vCPUs (AMD EPYC)."]}}